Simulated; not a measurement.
{"fragment": "AlH2Cp", "formula": "AlC5H7", "abbreviations": {"Cp": "cyclopentadienyl, C5H5"}, "face": "Al₃Ta(110)", "about": "Part of a network of reactions for the thermal atomic layer deposition of Al3Ta on itself. The slab was cut from the crystal at rev-vdW-DF2's lattice (a = 3.846, c = 8.550 Å), and is 8.1 Å thick, with its lowest 57% of atoms held and Al outermost. In rev-vdW-DF2 it had the lowest surface energy of 23 endings of 9 low-index faces that aren't polar, each in its smallest cell, at chemical potentials midway between those of the film's equilibria with its two neighbouring solids. In rev-vdW-DF2's tests of this slab with Cl, CO and an adatom, a finer k-mesh than the energies' moved an energy of adsorption by up to 0.01 eV (0.7%), a wider cell (where the site was the same) by 0.01 eV (0.6%), and more held layers by 0.04 eV (2.3%), where the percentages are of those energies' mean size.", "method": "Plane-wave PAW DFT. rev-vdW-DF2 made the structures and vibrations, from starts that learned potentials proposed, and r²SCAN+rVV10, optB88-vdW and RPBE are single points on those structures. optB88-vdW is close kin to rev-vdW-DF2, so their agreement shows little, and RPBE has no dispersion, so it binds large fragments too weakly. A star marks what is adsorbed. Each fragment is alone in its cell on a clean face, where a film that grows is crowded and rough. Energies are electronic, with no zero-point energy unless they say so. The slab is Al66Ta18, with its lowest 48 atoms held, in a cell of 1.40 nm² by 25 Å, with a dipole correction. Its k-mesh is 2×2 shifted for structures and 3×3 for energies, which are extrapolated from a Gaussian smearing of 0.2 eV. Each energy had a search for lower electronic states. rev-vdW-DF2's also tested for a magnet, and the other methods have spin only where it found one. Free molecules and solids were relaxed in rev-vdW-DF2 too, in cells and meshes of their own, and each method has one cutoff for them and the slab. Atoms count as bonded within 1.22 times the sum of their covalent radii plus 0.1 Å, and hollows of different stacking aren't told apart. Wavenumbers are with the slab held still, so by the reduced mass the stretch of a bond to one of its atoms is too low, by up to about half where that atom is much the lighter.", "search": "The learned potential PET-MAD relaxed 112 starts, which were made by docking it at random sites. It then tried 96 changes to the lowest. Another learned potential relaxed 144 more starts. DFT relaxed 3 of the proposed structures.", "known_errors": ["Against 9 binding energies of H, O and small molecules on Ru, Rh and Ir, derived from measurements, the mean absolute error was 0.33 eV (29% of the mean size) in rev-vdW-DF2, 0.49 (43%) in r²SCAN+rVV10, 0.33 (29%) in optB88-vdW and 0.29 (25%) in RPBE. In rev-vdW-DF2, all of them were too strong. RPBE's error is mostly that of NH₃ and two alkanes, which it binds too weakly or not at all. In rev-vdW-DF2, 7 differences between them of over 0.2 eV (0.61 on average) were 25% off, and 100% had the right sign. So rev-vdW-DF2 missed our pass mark (0.2 eV and 25%, with differences under 50% off and 85% right in sign). Trends between faces are barely tested. No measured case had a halogen, a precursor or a large ligand, or was on Mo or a compound.", "In all 26 whole reactions that were checked against tabulated enthalpies (of metal halides, carbonyls and RuO₄), all four methods put the way from the gaseous precursor to the film too far uphill, by a mean 1.6 to 1.9 eV a molecule (47% to 57% of the mean size). Their spread doesn't show this error, and how it's shared among the steps is unknown.", "A random 75 early fragments were searched again, about three times as hard and from another seed. In rev-vdW-DF2 that found a state over 0.1 eV lower (3% of a mean formation energy) in 6 of them, by at most 0.8 eV. The larger ones among them had had about 50 to 65 starts on PET-MAD, where later ones have 112."], "first_starts_that_became_something_else_on_PET-MAD": {"AlH(Cp)* + H*": 9, "AlH(CpH)*": 2, "AlH2(cyclo[CCHCHCHCH])* + H*": 1}, "adsorption_energy_eV": {"reaction": "AlH2Cp(g) → AlH2(Cp)*", "rev-vdW-DF2": -2.5, "r²SCAN+rVV10": -2.74, "optB88-vdW": -2.44, "RPBE": -1.56, "range": "1.18 eV, 51% of their mean size (0.30 eV without RPBE)", "signs": "agree"}, "formation_energy_eV": {"reaction": "Al(solid) + 5 CH4(g) → AlH2(Cp)* + 6.5 H2(g)", "rev-vdW-DF2": 4.08, "r²SCAN+rVV10": 4.67, "optB88-vdW": 3.96, "RPBE": 5.6, "range": "1.64 eV, 36% of their mean size (0.71 eV without RPBE)", "signs": "agree"}, "desorption": {"about": "Whole, by detailed balance with an ideal gas, assuming that every collision sticks with no barrier, on 15 sites a nm². It may react sooner. The adsorbate's atoms vibrate harmonically on a rigid slab, with imaginary modes and those under 50 cm⁻¹ raised to that, which understates the entropy of what is loosely bound.", "°C": [200, 300, 400], "rev-vdW-DF2_zero_point_change_on_adsorbing_eV": 0.04, "free_energy_of_adsorption_at_10_Pa_eV": {"rev-vdW-DF2": [-1.09, -0.81, -0.53], "r²SCAN+rVV10": [-1.33, -1.05, -0.76], "optB88-vdW": [-1.03, -0.75, -0.47], "RPBE": [-0.15, 0.14, 0.42]}, "log10_rate_constant_per_s": {"rev-vdW-DF2": [-7.7, -3.2, -0.1], "r²SCAN+rVV10": [-10.3, -5.3, -1.9], "optB88-vdW": [-7.1, -2.7, 0.4], "RPBE": [2.3, 5.1, 7.0], "range": [12.6, 10.4, 8.9], "range_without_RPBE": [3.2, 2.6, 2.3]}}, "in_rev-vdW-DF2": {"bonded": "Al to 2 Al and 1 Ta; H to 1 Al (×2)", "bonds_to_the_slab_Å": {"Al1–Al(s)": [2.61, 2.62], "Al1–Ta(s)": [2.67], "H12–Al(s)": [1.78], "H13–Al(s)": [1.78]}, "own_bonds_Å": {"C2–C4": 1.39, "C4–C6": 1.44, "C6–C8": 1.4, "Al1–C10": 2.1, "C2–C10": 1.45, "C8–C10": 1.45, "Al1–H12": 1.77, "Al1–H13": 1.77}, "bader_charge_e": -1.0, "bader_charges_e": {"Al1": 1.41, "C2": -0.1, "C4": -0.16, "C6": -0.18, "C8": -0.09, "C10": -0.47}, "work_function_eV": {"clean": 4.01, "with_it": 3.69}, "d_band_centre_of_the_bonded_atoms_when_clean_eV": 0.47, "largest_move_of_a_slab_atom_Å": 0.12, "wavenumbers_cm-1": "53 70 75 140 175 212 221 226 408 509 582 612 663 739 742 769 817 822 859 877 971 991 1040 1053 1091 1097 1207 1235 1243 1251 1316 1367 1400 1450 3069 3103 3113 3124 3129", "poses_and_their_eV_above_it_on_the_structures_mesh": [["Al to 2 Al and 1 Ta; H to 1 Al (×2)", 0.0], ["Al to 4 Al and 1 Ta; H to 1 Al (×2)", 0.43]], "structure_Å": "Al1 0.00 0.00 1.38; C2 -1.14 -1.97 2.94; H3 -2.18 -1.71 3.07; C4 -0.65 -3.21 2.52; H5 -1.24 -4.10 2.32; C6 0.79 -3.15 2.53; H7 1.46 -4.00 2.35; C8 1.18 -1.88 2.96; H9 2.20 -1.53 3.10; C10 -0.01 -1.09 3.18; H11 -0.05 -0.24 3.86; H12 -1.21 1.24 1.76; H13 1.21 1.24 1.77; Ta(s) 0.01 -0.46 -1.25; Al(s) -1.44 1.74 0.07; Al(s) 1.45 1.74 0.07"}, "run_times": ["a search for a fragment's poses with the learned potential PET-MAD (97 atoms): 903 s on 16 vCPUs (Intel Xeon).", "relaxations with a learned potential, and not DFT (97 atoms): 25 s on one shared H100.", "rev-vdW-DF2 relaxation of a slab, 4 runs (84 to 97 atoms): 35 to 1,102 s each on 16 vCPUs (AMD EPYC, Intel Xeon).", "rev-vdW-DF2 single point on a slab, with a search for lower electronic states, 3 runs (84 to 97 atoms): 18 to 240 s each on 16 vCPUs (AMD EPYC).", "r²SCAN+rVV10 single point on a slab, with a search for lower electronic states, 2 runs (84 to 97 atoms): 126 to 214 s each on 16 vCPUs (AMD EPYC, Intel Xeon).", "optB88-vdW single point on a slab, with a search for lower electronic states, 2 runs (84 to 97 atoms): 29 to 54 s each on 16 vCPUs (AMD EPYC).", "RPBE single point on a slab, with a search for lower electronic states, 2 runs (84 to 97 atoms): 28 to 35 s each on 16 vCPUs (AMD EPYC).", "rev-vdW-DF2 force constants of an adsorbate by finite differences in the DFT code, 3 runs (97 atoms): 369 to 1,327 s each on 16 vCPUs (AMD EPYC, Intel Xeon)."]}